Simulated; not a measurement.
{"formula": "ErPt2", "space_group": "Fd-3m", "property": "relaxed structure and ground state", "method": {"name": "r²SCAN", "program": "our DFT code", "spin_orbit_shift_from": {"band gap": "r²SCAN+SOC in VASP"}, "in_general": "The crystal is relaxed with density functional theory in our DFT code, a plane-wave PAW code, using r²SCAN, a meta-GGA functional, with spin. DFT starts from a learned potential's guess (PET-MAD or PET-OMat) where that lies near the starting structure, and from the starting structure too where the guess goes far. A few collinear magnetic orders are tried wherever a moment survives, and the relaxation keeps the starting symmetry unless such an order lowers it. All this is at 0 K, for perfectly ordered crystals, without zero-point energy, spin–orbit coupling, a Hubbard U or long-range dispersion forces.", "caveats": ["Holding 4f in the core leaves false steps in formation energy. Beyond La's own error against measurement, our sesquioxides in plain r²SCAN are bound too weakly by 0.4 eV for each Pr, 0.25 for Nd and 0.1 for Sm, and too strongly by up to 0.1 for Tb to Er and 0.2 for Tm.", "The steps are smaller in alloys. The energy above competing phases mostly cancels these steps. A frozen 4f shell overstates the lanthanides' contraction. In our r²SCAN tests against measured cells, insulators' volumes were typically 2% too large with Pr or Nd and 1 to 2% too small with Dy to Tm, against 0.5% too large with Y, La or Lu.", "Our PAW files hold the 4f electrons of Er in the core, as those of a trivalent ion, so its 4f moments and levels are left out unless a method treats that shell by name."]}, "notes": ["Er is calculated as trivalent, with its 4f electrons held in the core, so their moment and levels are left out. Its PAW file is pslibrary's, regenerated by Quantum ESPRESSO 7.5's atomic code with an added f projector that was set by agreement with VASP.", "Holding 4f in the core leaves false steps in formation energy. Beyond La's own error against measurement, our sesquioxides in plain r²SCAN are bound too weakly by 0.4 eV for each Pr, 0.25 for Nd and 0.1 for Sm, and too strongly by up to 0.1 for Tb to Er and 0.2 for Tm. Gd's and Lu's, with 4f in the valence, are 0.15 and 0.2 too weak on that scale. The steps are smaller in alloys. The energy above competing phases mostly cancels these steps. A frozen 4f shell overstates the lanthanides' contraction. In our r²SCAN tests against measured cells, insulators' volumes were typically 2% too large with Pr or Nd and 1 to 2% too small with Dy to Tm, against 0.5% too large with Y, La or Lu."], "structure": {"origin_choice": 2, "cell": {"a": 7.6}, "sites": [["Er", "8a", 0.125, 0.125, 0.125], ["Pt", "16d", 0.5, 0.5, 0.5]], "relaxed_in": "r²SCAN", "starting_structure": "a measured one from the Crystallography Open Database", "before_relaxation": {"space_group": "Fd-3m", "origin_choice": 2, "cell": {"a": 7.575}, "sites": [["Er", "8a", 0.125, 0.125, 0.125], ["Pt", "16d", 0.5, 0.5, 0.5]]}}, "values": {"volume_Å3_per_atom": 18.29, "density_g_per_cm3": 16.87, "band_gap_eV": 0.0, "band_gap_with_spin_orbit_eV": 0.0, "magnetic_order_without_4f_moments": "none"}, "measured": ["Measured at an unlisted temperature: a = 7.575 Å (Transactions of the Metallurgical Society of AIME 236, 1509, 1966; COD 1524291). The relaxed volume is 1.0% larger."], "notes_on_the_results": {"notes": ["Relaxed ErPt₂: space group Fd-3m, 6 atoms in the primitive cell, 18.29 Å³ per atom, 16.87 g/cm³", "Neighbours: Er has 12 Pt at 3.15 Å and 4 Er at 3.29 Å. Pt has 6 Pt at 2.69 Å and 6 Er at 3.15 Å [icosahedron].", "Formation energy: −1.209 eV per atom, from hcp Er (space group P6_3/mmc; taken without spin, though weak 5d moments would lower it by about 20 meV per atom) and fcc Pt (space group Fm-3m).", "Magnetism: no moments. No lower state came from starting with parallel or opposed spins. Er's 4f moment is left out, since its 4f electrons are held in the core.", "Band gap (r²SCAN): none, so it is a metal. The density of states at the Fermi level, averaged over about 0.1 eV, is 0.53 per eV per atom.", "In VASP's r²SCAN it is a metal with spin–orbit coupling and without it. The coupling lowers the density of states at the Fermi level by 0.04 per eV per atom, which would take the value in our DFT code's r²SCAN to 0.49.", "In VASP's r²SCAN the coupling raises the formation energy by 0.028 eV per atom, which would take the value in our DFT code's r²SCAN to −1.181."]}, "run_times": {"this_calculation": ["Our DFT code, r²SCAN single point, 11 runs: from 4 s (6 atoms, 7×7×7 k-mesh, light settings) to 21 s (12 atoms, 256 k-points, spin-polarised, light settings) on 4 vCPUs (Intel Xeon), summing to 93 s.", "Our DFT code, r²SCAN single point (12 atoms, 216 k-points, spin-polarised, light settings): 21 s on 16 vCPUs (Intel Xeon).", "Our DFT code, r²SCAN relaxation (6 atoms, 7×7×7 k-mesh, 5 steps): 7 s on 4 vCPUs (Intel Xeon).", "Our DFT code, r²SCAN single point with band energies (6 atoms, 432 k-points, bands at 72 k-points): 9 s on 4 vCPUs (Intel Xeon)."]}}